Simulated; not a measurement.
{"formula": "Ni15AlGe4", "space_group": "P4/mmm", "property": "relaxed structure and formation energy", "method": {"name": "r²SCAN", "program": "dft", "known_error": "On magnetic metals in our tests, it missed measured formation enthalpies by 0.08 eV per atom and volumes by 2% on average. Its competing phases and elements may have used any of our builds. Put on one zero, their energies agreed within 0.13 meV per atom in nine of ten, but about one magnetic run in fifty ended in another state."}, "notes": ["A learned potential took the relaxation's first steps, and DFT finished it. No distortion of lower symmetry was looked for, except any that an order of spins or orbitals brings, so the crystal may be unstable against one.", "The hull is built from a list of measured and predicted phases of these elements, in the same method. Most of those were relaxed by a learned potential and then loosely by DFT, which in a few left the potential's cell as it was.", "In our tests the cohesive energies of 22 transition metals missed by 0.4 eV per atom on average, and a compound carries its elements' errors in proportion.", "The states at the Fermi level are averaged over about 0.1 eV.", "A label such as Ni1 counts that element's sites, in the structure's order.", "The formation energy is relative to ferromagnetic fcc Ni, fcc Al and diamond Ge.", "Our list of phases has no other structure of this formula, so none was compared."], "caution": "Some of these results are doubtful; see the notes after them.", "values": {"formation_energy_eV_per_atom": -0.281, "energy_above_hull_meV_per_atom": 0, "cohesive_energy_eV_per_atom": 4.73, "band_gap_eV": 0.0, "states_at_fermi_level_per_eV_per_atom": 0.53, "unenhanced_sommerfeld_coefficient_mJ_per_K2_per_mol_of_atoms": 1.25, "density_g_per_cm3": 9.03, "volume_Å3_per_atom": 11.01, "magnetic_order": "ferromagnetic", "kind_of_order_is_decided_in_this_method": false, "net_moment_μB_per_formula_unit": 1.76, "dimensions_of_bonding": 3, "is_polar": false, "nearest_neighbours_Å": {"Ni–Ge": 2.49, "Ni–Ni": 2.49, "Ni–Al": 2.5}, "neighbours": {"Ni1": "8 Ni at 2.50 Å and 4 Al at 2.50 Å [cuboctahedron]", "Ni2, Ni3, Ni4 and Ni6": "8 Ni at 2.49 to 2.51 Å and 4 Ge at 2.50 to 2.51 Å [cuboctahedron]", "Ni5": "2 Ge at 2.49 Å, 8 Ni (6 at 2.50 and 2 at 2.51 Å) and 2 Al at 2.50 Å [cuboctahedron]", "Al": "12 Ni at 2.50 Å [cuboctahedron]", "Ge1 and Ge2": "12 Ni at 2.49 to 2.51 Å [cuboctahedron]"}, "shortest_distances_of_other_pairs_Å": {"Al–Ge": 3.51, "Al–Al": 3.53, "Ge–Ge": 3.53}, "lowest_mixture_of_other_formulas": [{"formula": "Ni12AlGe3", "space_group": "P4/mmm", "share_of_atoms": 0.8, "formation_energy_eV_per_atom": -0.29, "structure_is_from": "Alexandria"}, {"formula": "Ni3Ge", "space_group": "Pm-3m", "share_of_atoms": 0.2, "formation_energy_eV_per_atom": -0.244, "structure_is_from": "the Materials Project"}], "energy_above_that_mixture_meV_per_atom": 0}, "structure": {"cell": {"a": 3.531, "c": 17.667}, "sites": [["Ni", "1a", 0, 0, 0], ["Ni", "2e", 0, 0.5, 0.5], ["Ni", "2g", 0, 0, 0.2005], ["Ni", "2g", 0, 0, 0.4], ["Ni", "4i", 0, 0.5, 0.0999], ["Ni", "4i", 0, 0.5, 0.2999], ["Al", "1c", 0.5, 0.5, 0], ["Ge", "2h", 0.5, 0.5, 0.1989], ["Ge", "2h", 0.5, 0.5, 0.3998]], "relaxed_in": "r²SCAN", "before_relaxation": {"source": "a calculated one from the Alexandria database", "space_group": "P4/mmm", "cell": {"a": 3.573, "c": 17.876}, "sites": [["Ni", "1a", 0, 0, 0], ["Ni", "2e", 0, 0.5, 0.5], ["Ni", "2g", 0, 0, 0.2007], ["Ni", "2g", 0, 0, 0.4001], ["Ni", "4i", 0, 0.5, 0.0999], ["Ni", "4i", 0, 0.5, 0.3], ["Al", "1c", 0.5, 0.5, 0], ["Ge", "2h", 0.5, 0.5, 0.1984], ["Ge", "2h", 0.5, 0.5, 0.3997]]}}, "notes_on_the_results": {"notes": ["The relaxed crystal is itself among the listed phases, one from Alexandria.", "The magnetic order is undecided, since the lowest states are too close to rank with confidence. DFT often gives a metal weak moments that the real one lacks, so this one's may not be real."]}, "run_times": {"relaxation_and_ground_state": ["The learned potential PET-OMat, first guess at the structure, which DFT may not use (20 atoms): 8 s on 4 vCPUs (AMD EPYC).", "r²SCAN single point, 7 runs (20 atoms): from 21 s (144 k-points, light settings) to 91 s (144 k-points, spin-polarised, light settings) on 4 vCPUs (Intel Xeon), summing to 5.6 min.", "r²SCAN single point, 12 runs (spin-polarised): from 10 s (20 atoms, 196 k-points, light settings) to 3.6 min (40 atoms, 484 k-points) on 16 vCPUs (Intel Xeon), summing to 16 min.", "r²SCAN relaxation (20 atoms, 256 k-points, spin-polarised, 6 steps): 42 s on 16 vCPUs (Intel Xeon).", "r²SCAN single point, 2 runs (40 atoms, spin-polarised, light settings): 3.3 min (81 k-points) and 5.9 min (72 k-points) on 16 vCPUs (Intel Xeon).", "r²SCAN single point with band energies (20 atoms, 968 k-points, bands at 130 k-points, spin-polarised): 1.7 min on 16 vCPUs (Intel Xeon).", "Together these used 7.8 vCPU-hours."]}}